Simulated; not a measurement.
{"formula": "Mn2FeF8", "space_group": "I-42m", "property": "magnetocrystalline anisotropy and orbital moments", "method": {"name": "r²SCAN with spin–orbit coupling, by second variation with a local stand-in for r²SCAN's exchange–correlation kernel in the spins' response", "program": "dft", "known_error": "On 20 ferromagnetic metals in our tests, given their measured structures and orders, it had the measured easy direction for 15 and the anisotropy constant within a factor of two for 10, but another order can reverse its sign."}, "notes": ["These values belong to the calculated collinear order, which may well not be the real one, and another order would have others.", "The finest k-mesh has 3,456 points, with 78 empty bands and a smearing of 0.1 eV.", "In the calculated order, spins are opposed in all of the Fe–Mn pairs at 3.61 Å and in none of the Mn–Mn pairs at 3.72 Å. The real crystal's pattern can be another.", "An element's sites are numbered as they come in the structure.", "The remaining notes are on the crystal's structure and ground state.", "r²SCAN+U can choose the wrong magnetic order, or give one to a crystal that really has none."], "caution": "The crystal's structure or ground state is in some doubt; see the notes after the results.", "structure": {"cell": {"a": 4.714, "c": 11.125}, "sites": [["Mn", "4e", 0, 0, 0.3243], ["Fe", "2a", 0, 0, 0], ["F", "8i", 0.2086, 0.2086, 0.185], ["F", "8i", 0.2372, 0.2372, 0.4385]], "relaxed_in": "r²SCAN+U (U = 1.7 eV on Mn and 2.5 eV on Fe)", "starting_structure": "a calculated one from the Open Quantum Materials Database"}, "values": {"anisotropy_constant_MJ_per_m3": null}, "ground_state": {"method": "r²SCAN+U", "program": "dft", "energy_above_hull_meV_per_atom": 66, "magnetic_order": "ferrimagnetic", "kind_of_order_is_decided_in_this_method": false}, "notes_on_the_results": {"notes": ["None of the figures below is given as a value, since it is an oxide or a halide that comes out as a metal, which is often false and then spoils the anisotropy.", "Spin–orbit coupling is added to the collinear state by second variation. In r²SCAN the spin moments within atomic spheres are Mn 3.71, Fe −3.86, F2 −0.08 μB. This calculation leaves out the U, so its moments and gap differ from the ground state's. The net spin moment gives μ₀M = 0.38 T. The magnetic atoms are taken to be those of Mn and Fe.", "The easy axis comes out as c. Spins at right angles to it, along a, cost 0.061 meV per magnetic atom more, so K = 0.237 MJ/m³, to within about 0.017 from the k-points and their smearing.", "Orbital moments within atomic spheres, in second variation, with the spins along c and then along a, and positive where parallel to the atom's spin: Mn −0.017 and −0.009; Fe 0.016 and 0.015 μB.", "The remaining notes are on the crystal's structure and ground state.", "The ground state's Fermi level lies about 0.5 eV below a gap of about 0.9 eV, with 1 hole between them for every 11 atoms.", "The crystal comes out as a metal with its U, which suits insulators: a U favours moments, and an order of charges or orbitals that would open a gap can be missed."]}, "run_times": {"this_property": ["r²SCAN single point with force-theorem magnetic anisotropy, 2 runs (11 atoms, 432 k-points, spin-polarised): 45 s and 1.9 min (3,456-point k-mesh for the non-self-consistent bands) on 16 vCPUs (AMD EPYC).", "pymatgen, Ewald sums of magnetic dipoles: 1 s on 4 vCPUs (AMD EPYC).", "Together these used 42 vCPU-minutes."]}}